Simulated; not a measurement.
{"formula": "PdBr3F", "space_group": "C2/m", "property": "Bader charges", "method": {"name": "r²SCAN, with Bader's analysis of the density", "program": "our DFT code", "known_error": "In our tests on over 100 crystals, our DFT code's and VASP's mean charges of an element differed by 0.01 e in the median, and by about 0.3 e at most, in perchlorates, where our DFT code's match a calculation with all the electrons."}, "notes": ["Sites are numbered by element in the order of the structure's list, and are given only where an element's atoms differ by 0.05 e or more.", "A Bader charge is not an oxidation state: in a salt it's usually smaller, and in an alloy it also counts how the atoms share the space.", "Our own script averages the atoms' charges, and gives any maximum of the density on a bond between two like atoms of a non-metal or metalloid to those atoms.", "Electrons between the atoms, as in an electride, count as an atom's unless the density has a maximum there."], "caution": "The crystal's structure or ground state is in some doubt; see the notes after the results.", "structure": {"cell": {"a": 9.218, "b": 10.62, "c": 5.675, "beta": 122.25}, "sites": [["Pd", "2a", 0, 0, 0], ["Pd", "2d", 0, 0.5, 0.5], ["Br", "4g", 0, 0.2316, 0], ["Br", "4h", 0, 0.2643, 0.5], ["Br", "4i", 0.2251, 0, 0.495], ["F", "4i", 0.3653, 0, 0.0983]], "relaxed_in": "r²SCAN", "starting_structure": "a calculated one from the Alexandria database"}, "values": {"mean_charges_e": {"Pd": 0.84, "Br": -0.07, "F": -0.61}, "charges_of_unlike_sites_e": {"Pd1": 0.57, "Pd2": 1.1, "Br1": -0.05, "Br2": -0.04, "Br3": -0.13}, "mean_basin_volumes_Å3": {"Pd": 16.5, "Br": 28.5, "F": 15.3}}, "ground_state": {"method": "r²SCAN", "program": "our DFT code", "energy_above_hull_meV_per_atom": 76, "magnetic_order": "none"}, "notes_on_the_results": {"notes": ["The remaining notes are on the crystal's structure and ground state.", "In our runs, under 1% of the halogen-rich crystals that began from a measured structure were metals without moments. So the real crystal may distort, split its valences or take moments, and have a gap, though HSE06 seldom opened one in such a metal's own structure."]}, "run_times": {"this_property": ["Our DFT code, r²SCAN single point with Bader charges (10 atoms, 441 k-points): 42 s on 16 vCPUs (Intel Xeon)."]}}